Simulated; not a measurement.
{"formula": "Ni2CoTeO6", "space_group": "R3", "property": "effective masses", "method": {"name": "r²SCAN+U without spin–orbit coupling or phonons, as the bare bands' conductivity masses, averaged over each edge's carriers at 300 K", "program": "The DFT code and BoltzTraP2 26.3.1"}, "notes": ["A carrier's mass is the harmonic mean over directions.", "The distance to the next band is the least at one k-point, among the states within 0.1 eV of the edge.", "The moments are held in their order, which a real crystal may have lost at 300 K. Another order, even of nearly the same energy, can halve or double a heavy mass.", "These masses can depend strongly on the U, and with the same U two codes differed by a quarter in one of our tests. Real carriers in such a crystal may hop as small polarons, which are left out.", "The remaining notes are on the crystal's structure and ground state.", "In our tests on oxides, the gap in r²SCAN with a U missed measured ones by 0.5 eV on average, and was about as often too wide as too narrow.", "r²SCAN+U can choose the wrong magnetic order, or give one to a crystal that really has none."], "caution": "Some of these results are doubtful; see the notes after them.", "values": {"electron_mass_mₑ": 0.42, "electron_masses_by_direction_mₑ": {"in the ab plane": 0.41, "along c": 0.42}, "electron_density_of_states_mass_mₑ": 0.4, "effective_density_of_conduction_states_at_300_K_per_cm3": 6.4e+18, "distance_to_the_next_conduction_band_of_its_spin_eV": 0.96, "hole_mass_mₑ": 6.2, "hole_masses_by_direction_mₑ": {"in the ab plane": 4.4, "along c": 43}, "hole_density_of_states_mass_mₑ": 19, "effective_density_of_valence_states_at_300_K_per_cm3": 2.1e+21, "distance_to_the_next_valence_band_of_its_spin_eV": 0.0}, "structure": {"cell": {"a": 5.141, "c": 13.855}, "sites": [["Ni", "3a", 0, 0, 0], ["Ni", "3a", 0, 0, 0.4914], ["Co", "3a", 0, 0, 0.2054], ["Te", "3a", 0, 0, 0.6925], ["O", "9b", 0.0029, 0.7087, 0.6014], ["O", "9b", 0.028, 0.3372, 0.7619]], "relaxed_in": "r²SCAN+U (U = 2.4 eV on Ni and 2.3 eV on Co)", "starting_structure": "a calculated one from the Alexandria database"}, "ground_state": {"method": "r²SCAN+U", "program": "dft", "energy_above_hull_meV_per_atom": 0, "magnetic_order": "antiferromagnetic"}, "notes_on_the_results": {"notes": ["The magnetic cell is twice as large as the crystal's primitive cell. That folds the bands, so the next band can be the same one, brought from another wavevector."], "on_the_method": {"known_error": "We have no test on magnets or on bands as narrow as its holes', whose masses depend strongly on the functional and the U, and whose real carriers often hop as small polarons."}}, "run_times": {"this_property": ["r²SCAN+U single point with band energies, 7 runs (20 atoms, 196 k-points, spin-polarised): from 17 s (bands at 1 k-point) to 1.7 min (bands at 320 k-points) on 16 vCPUs (AMD EPYC), summing to 6.7 min.", "BoltzTraP2, band interpolation and Boltzmann transport (20 atoms, 14 bands, 553 irreducible k-points): 40 s on 4 vCPUs (AMD EPYC).", "Together these used 1.8 vCPU-hours."]}}